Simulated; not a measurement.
{"formula": "Sr2SnSe3F2", "space_group": "Pnma", "property": "core-level shift in X-ray photoemission", "of": {"line": "Se 3d", "reference": "2H-NbSe₂, in space group 194"}, "method": {"name": "r²SCAN without spin–orbit coupling, with a core electron taken out of one atom in a supercell of 128 atoms, and the valence electrons relaxed (ΔSCF). Our own script subtracts the reference crystal's result", "program": "VASP 6.6.1, with our DFT code and pydefect 0.10.1 for a charged supercell's images", "known_error": "Our only tests on halides were five lines of Cl, Br and I, whose shifts lay from 0.3 eV below rough measured ones to 1.7 above them, and in oxides with a gap most shifts were about 1 eV too high."}, "notes": ["The hole leaves the supercell charged. The screening part includes a correction of +0.27 eV for its periodic images, with the electrons' permittivity of 4.5 to 5.2 that our DFT code gives in r²SCAN.", "Counted from the valence band's top, as the known error's measurements of such crystals are too, a shift tells as much of that top as of the atom's charge. Counted from the Fermi level, as most spectra are, the line would lie higher by up to that top's real distance from the conduction band. The top is r²SCAN's, whose error differs between kinds of state, so a small shift between two crystals with unlike tops may be the functional's.", "The sites of Se are numbered as the structure lists them, and a value without a site is the mean over its atoms.", "A positive shift is a higher binding energy than the reference's. The initial-state part is from the level's depth in the ground state, and the screening part is positive where the hole is screened less well than in the reference. Satellites, vibrations and surfaces are left out.", "The level's depth is from the crystal's own cell, and the screening part from two runs of the supercell with the same settings, with the hole and without. There the hole's atom is a species of its own, and the others may have softer PAW files.", "The reference was calculated at its measured structure.", "The remaining notes are on the crystal's structure and ground state.", "The gap in r²SCAN is typically 20 to 30% too narrow, by our tests.", "With spin–orbit coupling a gap in r²SCAN is usually too narrow, so it needn't be nearer the real one than the gap without."], "caution": "The crystal's structure or ground state is in some doubt; see the notes after the results.", "structure": {"cell": {"a": 6.154, "b": 19.469, "c": 6.141}, "sites": [["Sr", "8d", 0.2458, 0.0688, 0.0042], ["Sn", "4c", 0.3517, 0.25, 0.4205], ["Se", "4c", 0.263, 0.25, 0.009], ["Se", "8d", 0.2418, 0.1301, 0.5122], ["F", "8d", 0.0013, 0.0007, 0.7465]], "relaxed_in": "r²SCAN", "starting_structure": "a measured one from the Crystallography Open Database"}, "values": {"binding_energy_from_the_valence_band_top_eV": 52.92, "binding_energy_shift_eV": -0.18, "initial_state_part_eV": -1.04, "screening_part_eV": 0.86, "binding_energy_from_the_valence_band_top_by_site_eV": {"Se1": 53.31, "Se2": 52.73}, "binding_energy_shift_by_site_eV": {"Se1": 0.21, "Se2": -0.38}, "initial_state_part_by_site_eV": {"Se1": -0.59, "Se2": -1.27}, "screening_part_by_site_eV": {"Se1": 0.79, "Se2": 0.9}, "counted_from": "the valence band's top", "reference_counted_from": "the Fermi level"}, "ground_state": {"method": "r²SCAN", "program": "our DFT code", "energy_above_hull_meV_per_atom": 0, "magnetic_order": "none"}, "notes_on_the_results": {"notes": ["The remaining notes are on the crystal's structure and ground state.", "The ground state's band edges weren't searched for again with spin–orbit coupling, so its gap with that may be too wide."]}, "run_times": {"this_property": ["Our DFT code, r²SCAN DFPT permittivity and Born charges with their ground state (32 atoms, 32 k-points, further k-points of its own for the field's response): 1.9 min on 16 vCPUs (AMD EPYC).", "pydefect, image-charge correction: 2 s on 4 vCPUs (AMD EPYC).", "Its runs, timed or not, include those on its reference."]}}